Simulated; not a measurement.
{"formula": "V2RhIr", "space_group": "Cmmm", "property": "magnetic ground state among collinear orders", "method": {"name": "r²SCAN", "program": "dft", "known_error": "On metals of V to Ni other than oxides and halides in our tests, it told rightly whether a magnet has a net moment or is an antiferromagnet in 82 of 96, made strong magnets' net moments 14% too large on average, and gave moments to 13 of 22 that have no magnetic order. Its competing phases and elements may have used any of our builds. Put on one zero, their energies agreed within 0.13 meV per atom in nine of ten, but about one magnetic run in fifty ended in another state."}, "notes": ["The moments are spins alone, and a site's is that within a sphere whose radius is about 0.4 of its atom's shortest bond.", "The values with spin–orbit coupling rest on a further run, with no atom moved and the spins started along c. All the others leave it out.", "Plain r²SCAN's moments in the antiferromagnetic metals that we tested were about right where the measured ones are large, but 1 to 2 μB too high where those are about 2 μB or less. Plain r²SCAN also gives moments, small or large, to many metals that have no magnetic order."], "caution": "Some of these results are doubtful; see the notes after them.", "values": {"magnetic_order": "antiferromagnetic", "kind_of_order_is_decided_in_this_method": true, "net_moment_μB_per_formula_unit": 0.0, "site_moments_μB": {"V": [0.64, -0.64], "Ir": [0.03, -0.03, 0.0]}, "with_spin_orbit": {"sizes_of_spin_moments_μB": {"V": 0.68}}, "without_it_on_the_same_k_points": {"sizes_of_spin_moments_μB": {"V": 0.68}}, "list_of_orders": [{"order": "the ground state's order (spins opposed in 1/4 of the V–V pairs at 2.75 Å and half at 3.60 Å)", "energy_meV_per_magnetic_atom": -7.8}, {"order": "parallel spins", "energy_meV_per_magnetic_atom": 0}, {"order": "spins opposed in none of the V–V pairs at 2.75 Å and all at 3.60 Å (0.8 μB on V)", "energy_meV_per_magnetic_atom": 1.8}, {"order": "spins opposed in half of the V–V pairs at 2.75 Å and all at 3.60 Å", "energy_meV_per_magnetic_atom": 2.8}]}, "structure": {"cell": {"a": 5.486, "b": 7.226, "c": 2.746}, "sites": [["V", "4e", 0.25, 0.25, 0], ["Rh", "2c", 0.5, 0, 0.5], ["Ir", "2d", 0, 0, 0.5]], "relaxed_in": "r²SCAN", "starting_structure": "a calculated one from the Alexandria database"}, "ground_state": {"method": "r²SCAN", "program": "dft", "energy_above_hull_meV_per_atom": 39}, "notes_on_the_results": {"notes": ["By their coarse meshes of k-points, the list's energies can be several meV off.", "Spins are opposed in 1/4 of the V–V pairs at 2.74 Å and in half at 3.61 Å.", "This is the lowest state found from ten collinear starts. The list's distances and energies, per V, are from rougher runs with fewer k-points, on the structure relaxed from parallel spins. With the two compared states relaxed and with the full k-points, this state lies 11.5 meV per V below parallel spins. The list leaves out further states, from +4.8 up.", "In its magnetic order, a distortion shifts atoms by up to 0.01 Å, which is averaged out in the structure that is given."]}}